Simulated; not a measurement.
{"formula": "Sc3AgAl3Si2", "space_group": "P-62m", "property": "surface energy and work function", "of": {"face": "(1 0 -1 0)", "terminations": ["half a plane of ScAgAl, with Al at 1.44 Å beneath it as cut", "half a plane of ScAgAl, with Al at 1.44 Å beneath it as cut"]}, "method": {"name": "r²SCAN on a slab", "program": "dft", "known_error": "In our r²SCAN tests, work functions were 0.2 eV too low on average and up to 0.7 (37 faces of 16 crystals), and five elements' mean surface energies within 21% of measurement; compounds' are untested."}, "notes": ["The surface stress is rough: in our test on one face of a metal, it went from 0.8 to 1.9 N/m with the mesh and the thickness.", "The cut leaves half of one plane on each side, and a face that ends in a whole plane can have very different values.", "The cut breaks 14.7 Sc–Al (3.19 Å), 7.4 Ag–Al (2.63 Å), 7.4 Al–Al (2.89 Å), 7.4 Sc–Ag (2.81 Å), 7.4 Sc–Sc (3.46 Å), 7.4 Sc–Si (2.85 Å) and 3.7 Al–Si (2.55 Å) bonds per nm², for the two new faces together.", "The slab's two sides end in the same planes, but their atoms may lie differently, so its energy and stress are their means, and any pair of numbers has one for each.", "The slab is bare and stoichiometric. A learned potential (PET-OMat) chose its cut and starting positions, from which r²SCAN relaxed it, with its middle held. A reconstruction may have been missed, and no other thickness was tried."], "values": {"mean_surface_energy_J_per_m2": 1.32, "work_function_eV": [3.83, 3.83], "mean_tensile_surface_stress_averaged_over_directions_N_per_m": 1.7, "outer_atoms_move_out_from_slab_middle_A": [{"Al": 0.02, "Ag": -0.1, "Sc": -0.24}, {"Al": 0.02, "Ag": -0.1, "Sc": -0.24}]}, "structure": {"cell": {"a": 6.679, "c": 4.073}, "sites": [["Sc", "3f", 0.4212, 0, 0], ["Ag", "1a", 0, 0, 0], ["Al", "3g", 0.7506, 0, 0.5], ["Si", "2d", "1/3", "2/3", 0.5]], "relaxed_in": "r²SCAN", "starting_structure": "a guess, made by putting other elements into another crystal's structure, and relaxing or resizing it with learned potentials", "slab": {"atoms": 54, "thickness_A": 17.4, "surface_cell": {"a": 4.07, "b": 13.36, "gamma": 90.0}}}, "ground_state": {"method": "r²SCAN", "program": "dft", "energy_above_hull_meV_per_atom": 13, "magnetic_order": "none"}, "notes_on_the_results": {"notes": ["Another cut of this face gives 1.35 J/m², as the mean of its two sides.", "Another cut of this face gives 1.33 J/m²."]}, "run_times": {"this_property": ["The learned potential PET-OMat, first guess at the structure, which DFT may not use (9 atoms): 6 s on 4 vCPUs (AMD EPYC).", "The learned potential PET-OMat, screening and relaxations of candidate slabs, 3 runs (at most 112 atoms): from 53 s (1 face) to 2.4 min (11 faces) on 16 vCPUs, summing to 4.5 min.", "r²SCAN relaxation in a fixed cell, 6 runs (cell with vacuum): from 51 s (27 atoms, 54 k-points, 4 steps) to 2.0 min (54 atoms, 27 k-points, 5 steps) on 16 vCPUs (Intel Xeon), summing to 7.1 min.", "r²SCAN single point, 7 runs: from 38 s (36 atoms, 49 k-points, cell with vacuum) to 2.2 min (54 atoms, 70 k-points, cell with vacuum) on 16 vCPUs (Intel Xeon), summing to 8.1 min.", "r²SCAN single point, 3 runs (9 atoms): from 53 s (1,400 k-points) to 2.1 min (1,512 k-points) on 4 vCPUs (Intel Xeon), summing to 4.9 min.", "Together these used 5.6 vCPU-hours.", "These runs were for 6 cuts of its faces together."]}}